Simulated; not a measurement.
{"formula": "Bi2HgO4", "space_group": "C2/m", "property": "effective masses", "method": {"name": "r²SCAN+rVV10 without spin–orbit coupling or phonons, as the bare bands' conductivity masses, averaged over each edge's carriers at 300 K", "program": "The DFT code and BoltzTraP2 26.3.1", "known_error": "Without spin–orbit coupling, masses in compounds of Tl, Pb, Bi, Po or At can be far off, and in our tests on two lead chalcogenides were about four times the measured ones or more."}, "notes": ["The layers lie in the ab plane.", "A carrier's mass is the harmonic mean over directions.", "The distance to the next band is the least at one k-point, among the states within 0.1 eV of the edge.", "Spin–orbit coupling on its heavy atoms can change the masses markedly.", "Coordinates of k are in the reciprocal axes of the conventional cell.", "The remaining notes are on the crystal's structure and ground state.", "Without spin–orbit coupling, a wide gap in r²SCAN+rVV10 of an oxide of Bi is typically within about 10% of the measured edge of absorption.", "With spin–orbit coupling a gap in r²SCAN+rVV10 is usually too narrow, so it needn't be nearer the real one than the gap without."], "values": {"electron_mass_mₑ": 0.77, "electron_masses_by_direction_mₑ": {"along b": 0.51, "at 2° from [10−1]": 0.8, "at 3° from [101]": 1.5}, "electron_mass_within_layers_mₑ": 0.65, "electron_density_of_states_mass_mₑ": 1.2, "effective_density_of_conduction_states_at_300_K_per_cm3": 3.3e+19, "conduction_bottom_at": "near k = (0.78, 0, −0.06)", "distance_to_the_next_conduction_band_eV": 0.26, "hole_mass_mₑ": 1.2, "hole_masses_by_direction_mₑ": {"at 10° from the normal to the bc plane": 0.95, "along b": 1.4, "at 10° from c": 1.5}, "hole_mass_within_layers_mₑ": 1.2, "hole_density_of_states_mass_mₑ": 2.0, "effective_density_of_valence_states_at_300_K_per_cm3": 6.8e+19, "valence_top_at": "zone-boundary point k = (0.5, 0.5, 0)", "distance_to_the_next_valence_band_eV": 0.37}, "structure": {"cell": {"a": 12.723, "b": 3.491, "c": 11.885, "beta": 119.63}, "sites": [["Bi", "4i", 0.2104, 0, 0.3553], ["Bi", "4i", 0.3458, 0, 0.1453], ["Hg", "2a", 0, 0, 0], ["Hg", "2c", 0, 0, 0.5], ["O", "4i", 0.0252, 0, 0.8443], ["O", "4i", 0.1665, 0, 0.654], ["O", "4i", 0.2979, 0, 0.9454], ["O", "4i", 0.3474, 0, 0.5593]], "relaxed_in": "r²SCAN+rVV10", "starting_structure": "a calculated one, made by putting other elements into a structure from the Materials Project or the Crystallography Open Database and relaxing it with the learned potential PET-OMat"}, "ground_state": {"method": "r²SCAN+rVV10", "program": "dft", "energy_above_hull_meV_per_atom": 12, "magnetic_order": "none"}, "run_times": {"this_property": ["r²SCAN+rVV10 single point with band energies, 5 runs (14 atoms, 48 k-points): from 5 s (bands at 64 k-points) to 61 s (bands at 295 k-points) on 16 vCPUs (AMD EPYC), summing to 1.8 min.", "r²SCAN+rVV10 single point with band energies, 2 runs (14 atoms, 48 k-points): 6 s (bands at 1 k-point) and 7 s (bands at 7 k-points) on 4 vCPUs (AMD EPYC).", "BoltzTraP2, band interpolation and Boltzmann transport (14 atoms, 5 bands, 584 irreducible k-points): 27 s on 4 vCPUs (AMD EPYC).", "Together these used 31 vCPU-minutes."]}}